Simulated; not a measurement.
{"formula": "Ca(PF6)2", "space_group": "P-4m2", "property": "one free layer's structure and bands, and the energy to peel it off the crystal", "method": {"name": "r²SCAN+rVV10, with HSE06 for the gap that is marked so", "program": "dft", "known_error": "In our tests its exfoliation energies lay within the wide scatter of measurements for three crystals and 35% under the one measurement for a fourth, the gaps of 11 monolayers were on average a fifth narrower than tunnelling spectra give on a substrate (which itself narrows them), and the ionisation energies of three dichalcogenides were within 0.15 eV of the usual values on a substrate, so that with the narrow gaps their affinities came out 0.4 to 0.6 eV too large, while wide-gap BN's ionisation energy was 1.5 eV too small. Those tests were all without HSE06."}, "notes": ["The layer's values leave out spin–orbit coupling.", "The shortest contact between the crystal's layers is F–F.", "The layer was relaxed with about 14 Å of vacuum between its images, keeping its symmetry, and wasn't tested for distortions or unstable vibrations. Its cell is converged to about 0.3% by its stress, with any steps made between relaxations in fixed cells.", "The space group and the ground state are the bulk crystal's, as are the sizes of the errors in the later notes, though their warnings about the method hold for the layer too.", "The remaining notes are on the crystal's structure and ground state.", "The gap of a halide in r²SCAN+rVV10 is typically 25 to 35% too narrow, by our tests."], "caution": "Some of these results are doubtful; see the notes after them.", "structure": {"free_layer": {"layer_group_in_its_standard_setting": "p-4m2", "cell": {"a": 5.118, "b": 5.118, "gamma": 90.0}, "columns": ["element", "x", "y", "height_Å"], "atoms": [["Ca", 0.0, 0.0, 0.0], ["P", 0.5, 0.0, -1.852], ["P", 0.0, 0.5, 1.852], ["F", 0.5, 0.0, -3.403], ["F", 0.2742, 0.2203, -1.748], ["F", 0.2742, 0.7797, -1.748], ["F", 0.7258, 0.2203, -1.748], ["F", 0.7258, 0.7797, -1.748], ["F", 0.5, 0.0, -0.158], ["F", 0.0, 0.5, 0.158], ["F", 0.2203, 0.2742, 1.748], ["F", 0.2203, 0.7258, 1.748], ["F", 0.7797, 0.2742, 1.748], ["F", 0.7797, 0.7258, 1.748], ["F", 0.0, 0.5, 3.403]], "relaxed_in": "r²SCAN+rVV10"}, "bulk_crystal": {"cell": {"a": 5.118, "c": 7.268}, "sites": [["Ca", "1a", 0, 0, 0], ["P", "2g", 0, 0.5, 0.2537], ["F", "2g", 0, 0.5, 0.0209], ["F", "2g", 0, 0.5, 0.4674], ["F", "8l", 0.2203, 0.2743, 0.2398]], "relaxed_in": "r²SCAN+rVV10", "starting_structure": "a calculated one, made by putting other elements into a structure from the Materials Project or the Crystallography Open Database and relaxing it with the learned potential PET-OMat"}}, "values": {"exfoliation_energy_meV_per_Å2": 10.0, "exfoliation_energy_meV_per_atom": 17, "layer_band_gap_eV": 9.09, "layer_gap_is_direct": null, "layer_least_direct_gap_eV": 9.09, "layer_least_direct_gap_at": "Γ", "layer_band_gap_hse06_eV": 10.53, "layer_ionisation_energy_eV": 10.89, "layer_electron_affinity_eV": 1.79, "layer_magnetic_order": "none", "layer_thickness_between_outermost_nuclei_Å": 6.81, "layer_strain_when_freed_percent": 0.0, "layer_spacing_in_the_crystal_Å": 7.27, "shortest_contact_between_layers_Å": 2.92}, "ground_state": {"method": "r²SCAN+rVV10", "program": "dft", "energy_above_hull_meV_per_atom": 21, "magnetic_order": "none"}, "notes_on_the_results": {"notes": ["The layer's gap comes out indirect, with its valence top at M and its conduction bottom at Γ, but by under 0.1 eV, too little for the method to settle.", "In HSE06, by the DFT code, at the same positions and without spin–orbit coupling, the layer's gap is 10.53 eV, direct or nearly so. The crystal's gap in HSE06 is 10.34 eV."]}, "run_times": {"this_property": ["r²SCAN+rVV10 single point, 4 runs (15 atoms): from 10 s (25 k-points, cell with vacuum) to 17 s (100 k-points) on 4 vCPUs (AMD EPYC), summing to 52 s.", "r²SCAN+rVV10 relaxation in a fixed cell, 2 runs (15 atoms, 25 k-points, cell with vacuum, 6 steps): 10 s each on 16 vCPUs (AMD EPYC).", "r²SCAN+rVV10 single point with band energies (15 atoms, 25 k-points, bands at 38 k-points, cell with vacuum): 12 s on 16 vCPUs (AMD EPYC).", "r²SCAN+rVV10 single point with band energies (15 atoms, 25 k-points, bands at 12 k-points, cell with vacuum): 19 s on 4 vCPUs (AMD EPYC).", "HSE06 single point with band energies (15 atoms, 16 k-points, bands at 2 k-points, cell with vacuum): 24 s on 16 vCPUs (AMD EPYC).", "HSE06 single point (15 atoms, 32 k-points): 13 s on 16 vCPUs (AMD EPYC).", "Together these used 23 vCPU-minutes."]}}